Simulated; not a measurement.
{"film": "amorphous InGaZnO₄", "defect": "an oxygen vacancy", "method": "Plane-wave PAW DFT in VASP 6.6.1, with the potentials In_d, Ga_d_GW, Zn, O and H, at 450 eV, in a periodic amorphous cell of about 72 metal atoms, made self-consistent at the one k-point (¼, ¼, ¼). Each run begins with a rough one in PBEsol, which in a charged cell gives a BRMIX warning, as it starts from neutral atoms. Every run is a single point at a structure that r²SCAN relaxed in our DFT code, in a cell that a learned potential had quenched. A defect's structure is a minimum from a search about one site. It needn't be the lowest there, nor its charge the stable one. The cell has one defect for about 100 O, and a uniform background cancels any charge. Its O are matched to the perfect film's by the least movement, which also names any vacant site, and a distance from the defect is from the nearest of that site and its H. r²SCAN and LAK are meta-GGAs, and HSE06 is a screened hybrid. A shift is a core electron's binding energy, as XPS sees it, less its element's mean in the perfect cell. An initial-state shift has no hole, and is that of the depth of r²SCAN's 1s level, for the metals too. A shift with the hole comes from the cost in total energy of taking an electron from one atom's O 1s, In 3d, Ga 2p or Zn 2p shell and out of the cell, while the valence electrons relax, without spin, and the atoms and the other core electrons are held. That cost less the 1s level's depth is set against its mean over eight O, or two atoms of that metal, drawn at random from the perfect cell, and the difference is added to the initial-state shift. A defect's cell is aligned with the perfect one on the levels of the half of the atoms that lie furthest from the defect. The atoms described are any hydroxyl's O, the nearest metal to any H on metal and, where electrons are trapped, the nearby metal or pair of metals whose spheres gain most s electrons in r²SCAN. Beside an H, those must also match the metals that hold the electrons in our DFT code. If that leaves no O or no metal, the most changed one is added, which is that within 4 Å whose 1s level the defect moves most, up or down. In, Ga and Zn count as bonded to O within 2.65, 2.35 and 2.5 Å, and to H within 2.45, 2.2 and 2.25, and H to O within 1.3.", "film's_making": "The film is modelled by 8 cubic, periodic and stoichiometric cells of 168 atoms, with no surface and no hydrogen of their own. A learned potential cooled each from a melt, at 10 K/ps from 1,900 to 700 K, at no pressure. r²SCAN relaxed the cells to zero pressure, though a cube keeps a shear stress of about 1 GPa, and aged them: it put a vacancy (neutral, and +2) or a proton at each O, or a hydride beside each metal atom, relaxed, undid that and relaxed again, and kept any form that was over 0.04 eV lower with no O–O or metal–metal bond. A wider search can still find lower ones. A sputtered or ALD film isn't made so, and its structure may differ.", "known_errors": "An initial-state shift can have the wrong sign beside a defect: in our first 450 or so defects, r²SCAN's hole added 0.4 to 1.0 eV at a hydroxyl, and took 0.3 to 1.0 eV from a metal with trapped electrons, 0.2 ± 0.1 from a hydride's metal and 0.1 ± 0.2 from an O beside a vacancy. Beside a charged defect that was alone, with no free carriers, the shifts would be roughly 0.2 eV higher for each positive charge and lower for each negative one, which can be 100% of them, and that isn't added. The few drawn atoms leave the zero of the shifts with a hole unsure by about 0.04 eV, or 8% of a shift of 0.5 eV. In five defects' cells, a cutoff of 600 eV or four k-points moved r²SCAN's shifts by at most 0.01 eV, or 2% of their mean size. Between gases, such shifts were within about 5% of those of PySCF with all electrons, though each metal had only two or three gases. No larger cell was tried, and no second code has repeated a film.", "lab_check": "Against hydroxyls' measured O 1s shifts in eight crystalline hydroxides and oxyhydroxides, r²SCAN's were 14% (0.16 eV) off on average, mostly too small, which passes our bar of 25%. LAK's and HSE06's were 12% off. In amorphous InGaZnO₄, ZnGa₂O₄ and ZnAl₂O₄, seven separations of O 1s from a metal's line, less the same in that metal's own oxide, were 92% (0.23 eV) off in r²SCAN, which misses that bar, though the sources themselves scatter by 0.1 to 0.3 eV. The shifts of metal–metal bonds in GaSe and InSe had the right sign and were 33% too small, but are too few for a test. No shift at a vacancy or a hydride was checked.", "series": "XPS shifts: oxygen vacancies in amorphous InGaZnO₄", "cell": {"name": "cell 6, site 119", "atoms_with_no_defect": "In24 Ga24 Zn24 O96", "side_Å": 12.75, "film's_density_g/cm³": 5.84}, "charge": "0", "metals_about_the_vacant_site_in_the_perfect_film": "In3Zn", "atoms_within_4_Å_of_the_defect_or_described_below,_by_their_numbers_in_this_cell,_xyz_in_Å": "the vacant site: 0.00 0.00 0.00; Zn 52: 0.07 -0.22 1.55; In 14: -1.55 1.22 -0.08; In 3: -0.30 -1.56 -1.63; In 1: 1.74 1.74 -0.18; O 166: -1.46 0.16 -2.17; O 147: -0.03 2.41 -1.08; O 142: 1.80 0.92 1.71; O 74: 0.80 -2.04 1.97; O 127: 2.15 0.63 -1.95; O 102: -1.64 -2.50 -0.08; Zn 68: 0.27 1.21 -2.75; O 105: 1.32 -2.63 -1.01; Ga 25: 2.10 -2.39 0.66; O 126: -3.34 0.13 -0.37; O 106: -0.77 0.05 3.32; O 91: -1.67 2.52 1.63; O 87: 3.25 -1.02 0.56; Zn 61: -0.92 -2.98 1.70; O 84: 0.46 -0.69 -3.59; Ga 38: -1.25 1.81 3.28", "about_this_form": ["In r²SCAN this form's highest filled level lies 0.3 to 0.7 eV under the conduction edge. "], "atoms": [{"line": "O 1s of atom 166", "is": "the most changed O within 4 Å", "neighbours_(and_how_many_O_each_metal_has)": "Ga at 1.88 Å (5 O), Zn at 2.10 Å (5 O), In at 2.14 Å (5 O), In at 2.35 Å (5 O)", "from_the_defect_Å": 2.62, "in_the_perfect_film": "Ga at 1.86 Å (5 O), Zn at 2.13 Å (5 O), In at 2.23 Å (6 O), In at 2.34 Å (6 O)", "moved_from_there_Å": 0.18, "initial-state_shift_in_r²SCAN_eV": 0.22, "of_which_the_change_from_the_perfect_film_eV": 0.29, "shift_with_the_hole_eV": {"r²SCAN": -0.05, "LAK": -0.07, "HSE06": -0.06}}, {"line": "In 3d of atom 14", "is": "a metal with a share of the trapped electrons", "neighbours": "O at 2.11, 2.15, 2.18, 2.35 and 2.38 Å; nearest metal Zn at 2.71 Å", "from_the_defect_Å": 1.97, "in_the_perfect_film": "O at 2.09, 2.12, 2.13, 2.16, 2.23 and 2.34 Å; nearest metal Ga at 3.05 Å", "moved_from_there_Å": 0.3, "s_electrons_gained_in_r²SCAN": 0.07, "initial-state_shift_in_r²SCAN_eV": -0.02, "of_which_the_change_from_the_perfect_film_eV": 0.27, "shift_with_the_hole_eV": {"r²SCAN": -0.45, "LAK": -0.48, "HSE06": -0.52}}, {"line": "Zn 2p of atom 52", "is": "a metal with a share of the trapped electrons", "neighbours": "O at 1.98, 2.01 and 2.08 Å; nearest metal In at 2.71 Å", "from_the_defect_Å": 1.56, "in_the_perfect_film": "O at 1.90, 1.91, 1.96 and 2.01 Å; nearest metal Ga at 2.93 Å", "moved_from_there_Å": 0.38, "s_electrons_gained_in_r²SCAN": 0.07, "initial-state_shift_in_r²SCAN_eV": 0.87, "of_which_the_change_from_the_perfect_film_eV": 0.65, "shift_with_the_hole_eV": {"r²SCAN": 0.07, "LAK": 0.04, "HSE06": 0.03}}], "other_atoms_within_4_Å": {"columns": "the atom (and its neighbours), its distance from the defect in Å, its initial-state shift in r²SCAN, and the change in that from the perfect film, in eV", "rows": ["In 3 (5 O, was 6 O) 2.27 0.39 0.43", "In 1 (5 O, was 6 O) 2.47 0.21 0.18", "O 147 (In3Zn) 2.64 0.23 0.14", "O 142 (InGa2Zn) 2.65 0.52 0.07", "O 74 (GaZn3) 2.94 0.79 0.01", "O 127 (InGaZn2) 2.97 -0.09 0.16", "O 102 (In2GaZn) 2.99 0.13 0.06", "Zn 68 (5 O) 3.02 0.06 0.04", "O 105 (In2Ga) 3.11 0.15 0.25", "Ga 25 (4 O) 3.24 0.04 0.04", "O 126 (In2Ga2) 3.36 -0.42 -0.07", "O 106 (GaZn2) 3.41 0.20 -0.23", "O 91 (InGaZn2, was InGaZn) 3.44 -0.11 -0.07", "O 87 (InGa2) 3.45 -0.28 0.00", "Zn 61 (4 O) 3.55 0.47 -0.02", "O 84 (In2Zn2) 3.69 0.04 0.11", "Ga 38 (4 O) 3.95 -0.15 -0.04"]}, "initial-state_shifts_in_r²SCAN_of_the_cell's_95_O": {"mean_change_from_the_perfect_film_of_the_12_within_4_Å_eV": 0.06, "greatest_eV": {"here": 0.79, "at_the_same_sites_in_the_perfect_film": 0.78}, "number_over_+0.8_eV": {"here": 0, "at_the_same_sites_in_the_perfect_film": 0}}, "mean_seconds_for_one_hole_on_16_vCPUs,_with_the_last_two_starting_from_r²SCAN's_orbitals": {"the start in PBEsol": 313, "r²SCAN": 575, "LAK": 593, "HSE06": 3048}, "run_times": ["r²SCAN ground state, with core levels and field gradients, in VASP, 2 runs (167 to 168 atoms): 497 to 710 s each on 16 vCPUs (Intel Xeon).", "single points with a core hole in r²SCAN, then LAK, then HSE06, in VASP, 3 runs (167 atoms): 2,761 to 7,503 s each on 16 vCPUs (AMD EPYC, Intel Xeon).", "LAK ground state, with core levels and field gradients, in VASP (167 atoms): 745 s on 16 vCPUs (AMD EPYC).", "HSE06 ground state, with core levels and field gradients, in VASP (167 atoms): 4,605 s on 16 vCPUs (AMD EPYC)."]}